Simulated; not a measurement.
{"formula": "Zr", "space_group": "P6_3/mmc", "property": "sound speeds, the Debye temperature, and rough estimates of the thermal conductivity", "method": {"name": "Christoffel's equation for sound, starting from the crystal as relaxed in OFR2", "program": "VASP 6.6.1", "run_in": "OFR2", "by_quantity": ["Debye temperature, longitudinal speed of sound, transverse speed of sound: OFR2, from the elastic constants"], "in_general": "The elastic constants, from strained cells in the ground state's own method, give the speeds and the Debye temperature. Cahill's model gives the conductivity of a glass, and Slack's formula a rough one for the crystal, with no scattering calculated and the anharmonicity guessed from Poisson's ratio. In our test on 51 measured crystals, with r²SCAN's elastic constants, Slack's was typically off by a factor of 2.6, either way. The ground state's own program gives the stresses. Our own scripts fit the elastic constants to them, and apply the published formulas."}, "structure": {"cell": {"a": 3.238, "c": 5.144}, "sites": [["Zr", "2c", "1/3", "2/3", 0.25]], "relaxed_in": "OFR2", "starting_structure": "a measured one from the Crystallography Open Database"}, "values": {"longitudinal_sound_speed_of_a_polycrystal_in_km/s": 4.82, "shear_sound_speed_of_a_polycrystal_in_km/s": 2.51, "Debye_mean_of_the_sound_speeds_in_km/s": 2.8, "highest_sound_speed_in_any_direction_in_km/s": 5.18, "lowest_sound_speed_in_any_direction_in_km/s": 2.33, "acoustic_impedance_of_a_polycrystal_in_MRayl": 31.3, "Debye_temperature_from_the_elastic_constants_in_K": 292, "least_lattice_thermal_conductivity_at_300_K_by_Cahill's_model_in_W/(m_K)": 0.62, "lattice_thermal_conductivity_at_300_K_by_Slack's_formula_in_W/(m_K)": null}, "notes_on_the_results": {"notes": ["Sound, from the elastic constants by VASP's OFR2: in a polycrystal 4.82 km/s lengthwise and 2.51 in shear, from a bulk modulus of 96.4 GPa, a shear modulus of 40.8 GPa and a density of 6.49 g/cm³. Its acoustic impedance is 31.3 MRayl.", "The three waves' speeds in km/s are 4.83, 2.56 and 2.33 along a; 5.18, 2.33 and 2.33 along c. Over all directions they range from 2.33 to 5.18.", "Debye temperature: 292 K, from a mean speed of 2.80 km/s, which is over the single crystal's directions and weights the slowest waves most.", "Cahill's model gives 0.62 W/(m K) at 300 K for the conductivity that its lattice would have as a glass, which is roughly the least that it could have.", "In OFR2 it is a metal, whose electrons carry and scatter heat, so Slack's estimate is left out."]}, "run_times": {"this_calculation": ["The learned potential PET-OMat, finite-difference Hessian to precondition DFT's relaxation, 4 runs (2 atoms): 1 to 13 s each on 4 vCPUs (AMD EPYC), summing to 28 s.", "VASP, OFR2 relaxation in a fixed cell for the elastic constants, 2 runs (2 atoms, 10,000 k-points, 1 step): 8.2 to 11 min each on 16 vCPUs (Intel Xeon).", "VASP, OFR2 relaxation in a fixed cell for the elastic constants, 2 runs (2 atoms, 10,000 k-points, 17 steps): 1.8 to 2.2 h each on 32 vCPUs (AMD EPYC).", "Together these used 135 vCPU-hours."]}}